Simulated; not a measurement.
{"formula": "FeNi3", "space_group": "Pm-3m", "property": "relaxed structure and ground state", "method": {"name": "r²SCAN+D3", "program": "dft", "in_general": "The crystal is relaxed with density functional theory in a plane-wave PAW code, using r²SCAN+D3, with spin. That is r²SCAN, a meta-GGA functional, with the D3(BJ) correction for dispersion forces. DFT starts from a learned potential's guess (PET-MAD or PET-OMat) where that lies near the starting structure, and from the starting structure too where the guess goes far. A few collinear magnetic orders are tried wherever a moment survives, and the relaxation keeps the starting symmetry unless such an order lowers it. All this is at 0 K, for perfectly ordered crystals, without zero-point energy, spin–orbit coupling or a Hubbard U. D3 adds an attraction between pairs of atoms, whose strength goes by their elements and their numbers of neighbours. It is used with Becke–Johnson damping and without its three-body term. D4 has one, but its pair terms differ too, since they depend on charges and have other fitted numbers. In the binding between layers, chains or molecules, that difference outweighed the triples in about half of 38 crystals that we compared. For some elements the pairs' strength can change abruptly with the number of neighbours, which put steps of up to 75 meV per atom in the energies of their measured crystals as we scaled the cells. Such steps turned up with Cr, Mn, Fe, Co, Ni, Ge, Mo, Tc, Ru, Pd, In, Sn, W, Re, Tl and Pb, though seldom with some of them.", "caveats": ["In our tests, without D3, r²SCAN made most magnetic metals' net moments too large, a few by over half. A weak moment can be several times too large, and even a large one may not be real.", "r²SCAN puts the magnetic metals Cr, Fe and Co too low in energy beside many of their compounds, so one that has been made can seem unstable, most of all where that element is among its competing phases. In our tests, the formation energies of CoSb, Co₂P, Zr₂Co, HfCo₂, FeGe, FeSi and Cr₃Si lay about 0.1 to 0.2 eV per atom above measured ones, but those of Pt's alloys with Cr or Fe (CrPt₃, FePt, FePt₃ and Fe₃Pt) lay about as far below."]}, "notes": ["r²SCAN puts the magnetic metals Cr, Fe and Co too low in energy beside many of their compounds, so one that has been made can seem unstable, most of all where that element is among its competing phases. In our tests, the formation energies of CoSb, Co₂P, Zr₂Co, HfCo₂, FeGe, FeSi and Cr₃Si lay about 0.1 to 0.2 eV per atom above measured ones, but those of Pt's alloys with Cr or Fe (CrPt₃, FePt, FePt₃ and Fe₃Pt) lay about as far below.", "In our tests, without D3, r²SCAN made most magnetic metals' net moments too large, a few by over half. A weak moment can be several times too large, and even a large one may not be real.", "The dispersion term of r²SCAN+D3 can change abruptly with an atom's number of neighbours. As we scaled measured crystals' cells, this put steps of up to 43 meV per atom in the energies of some with Fe, and of up to 15 meV per atom in the energies of some with Ni. We didn't check this crystal or its elements' references for such a step. One could make its cell and energy wrong."], "structure": {"cell": {"a": 3.497}, "sites": [["Fe", "1a", 0, 0, 0], ["Ni", "3c", 0, 0.5, 0.5]], "relaxed_in": "r²SCAN+D3", "starting_structure": "a measured one from the Crystallography Open Database", "before_relaxation": {"space_group": "Pm-3m", "cell": {"a": 3.545}, "sites": [["Fe", "1a", 0, 0, 0], ["Ni", "3c", 0, 0.5, 0.5]]}}, "values": {"volume_Å3_per_atom": 10.69, "density_g_per_cm3": 9.0, "formation_energy_eV_per_atom": -0.127, "band_gap_eV": 0.0, "magnetic_order": "ferromagnetic", "net_spin_moment_μB_per_formula_unit": 5.28, "largest_atomic_spin_moment_μB": 3.17}, "measured": ["Measured at an unlisted temperature: a = 3.545 Å (Ahmed and Bevan, Mineralogical Magazine, 1981; COD 9013941). The relaxed volume is 4.0% smaller."], "notes_on_the_results": {"notes": ["Relaxed FeNi₃: space group Pm-3m, 4 atoms in the primitive cell, 10.69 Å³ per atom, 9.00 g/cm³", "Neighbours: Fe has 12 Ni at 2.47 Å [cuboctahedron]. Ni has 4 Fe at 2.47 Å and 8 Ni at 2.47 Å [cuboctahedron]. The shortest Fe–Fe distance is 3.50 Å.", "Formation energy: −0.127 eV per atom, from ferromagnetic bcc Fe (space group Im-3m) and ferromagnetic fcc Ni (space group Fm-3m).", "Magnetism: ferromagnetic, with a net moment of 5.28 μB per formula unit (μ₀M = 1.437 T). The moments within atomic spheres, whose radii are about 0.4 of each atom's shortest bond and so grow with it, are Fe 3.17, Ni 0.80 μB.", "This is the lowest state found from seven collinear starts. On the structure relaxed from parallel spins, rougher runs with fewer k-points give the states these energies in meV per Fe or Ni atom, by the share of Fe–Fe pairs that are opposed: parallel, 0; 1/6 at 3.50 Å, +61; 1/3 at 3.50 Å, +110; 2/3 at 3.50 Å, +125; all at 3.50 Å, +143. With each relaxed and with the full k-points, the best other state of short period lies 110 meV per Fe or Ni atom higher. An order that turns over less often, as with two layers up and two down, or unevenly, as with one spin in four, lies closer to parallel spins, at +61 meV per Fe or Ni atom in the rougher runs, but isn't counted as the best other state. The list leaves out the state without moments, which lies at +520.", "Band gap (r²SCAN+D3): none, so it is a metal. The density of states at the Fermi level, averaged over about 0.1 eV, is 0.61 per eV per atom. Its spin polarisation is 59%, in favour of the minority spin."]}, "run_times": {"this_calculation": ["r²SCAN+D3 single point, 11 runs: from 2 s (4 atoms, 686 k-points, light settings) to 77 s (16 atoms, 256 k-points, spin-polarised, light settings) on 4 vCPUs, summing to 2.8 min.", "r²SCAN+D3 relaxation (4 atoms, 864 k-points, spin-polarised, 5 steps): 26 s on 4 vCPUs (AMD EPYC).", "r²SCAN+D3 relaxation, 3 runs (spin-polarised): from 19 s (4 atoms, 5,324 k-points, 4 steps) to 39 s (8 atoms, 432 k-points, 7 steps) on 16 vCPUs, summing to 77 s.", "r²SCAN+D3 single point with band energies (4 atoms, 5,324 k-points, bands at 176 k-points, spin-polarised): 29 s on 4 vCPUs (AMD EPYC).", "s-dftd3, D3 dispersion energies at several volumes (4 atoms): 1 s on 4 vCPUs (AMD EPYC).", "Together these used 36 vCPU-minutes."]}}